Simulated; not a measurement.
{"formula": "SrZn2Si2", "space_group": "P4/nmm", "property": "orbital make-up of the electronic states", "method": {"name": "r²SCAN, with Löwdin's projections of the states", "program": "our DFT code", "known_error": "In our tests on 61 crystals, our DFT code and VASP agreed within 0.05 eV on a centre and 1 point on a share nine times in ten, but another choice of orbitals often changes a share by 10 to 60% of itself, and typically moves a centre by 0.1 eV, or by 0.3 for an early metal's d and 0.7 for a metal's p."}, "notes": ["Our DFT code projects the states on free atoms' orbitals, made orthogonal by Löwdin's method, and our own script averages over energy, so counts and shares are approximate.", "A shell's centre is the mean energy of the middle 80% of its filled states, over all its element's atoms, and its marks are the means around their 10% and 90% points. Its count includes its share of the bonds, so a formally empty shell has one too.", "In our tests against measurement (in arXiv:1505.05245 and arXiv:2007.11150), r²SCAN put the d states of Zn and Cd 1.6 to 3.2 eV too high.", "Energies are from the Fermi level, and states are counted down to −17 eV. A shell may have gaps between its marks, so its centre is a mean and needn't be a level. Weight in a distant band can pull a mark far out, and the centre too.", "Densities of states are of both spins, and are converged to about 5%, except beside narrow peaks and in dips. Those at the Fermi level are averaged over about 0.1 eV, so beside a steep edge they take in its tail.", "The rest of the states lies in shells that aren't named, such as most elements' outer s, or in no orbital, as between the atoms. Most metals' empty p shells aren't projected on, so their neighbours' counts and shares take in part of that weight.", "The empty d shell of Sr is projected on for the shares, and not for the counts.", "The d shell of Sr is wide enough to take in part of the neighbours' states, so its weight at the Fermi level can be too high."], "values": {"filled_shells": {"Zn 3d": {"electrons_per_atom": 9.9, "centre_eV": -7.87, "lower_mark_eV": -8.3, "upper_mark_eV": -7.4}, "Si 3p": {"electrons_per_atom": 3.8, "centre_eV": -3.04, "lower_mark_eV": -7.0, "upper_mark_eV": -0.9}}, "states_at_the_fermi_level_per_eV_per_atom": 0.2, "mean_states_per_eV_per_atom_in_ranges_from_the_fermi_level": {"−1.5 to 0 eV": 0.29, "−0.3 to 0 eV": 0.17, "0 to 0.3 eV": 0.17, "0 to 1.5 eV": 0.23}, "shares_at_the_fermi_level_percent": {"Si 3p": 64, "Sr 4d": 14, "Zn 3d": 3, "the rest": 20}, "states_at_the_fermi_level_per_eV_per_atom_of_its_element": {"Sr 4d": 0.13, "Zn 3d": 0.013, "Si 3p": 0.31}}, "structure": {"origin_choice": 2, "cell": {"a": 4.264, "c": 10.474}, "sites": [["Sr", "2c", 0.25, 0.25, 0.2487], ["Zn", "2a", 0.75, 0.25, 0], ["Zn", "2c", 0.25, 0.25, 0.6329], ["Si", "2b", 0.75, 0.25, 0.5], ["Si", "2c", 0.25, 0.25, 0.8669]], "relaxed_in": "r²SCAN", "starting_structure": "a calculated one from the Open Quantum Materials Database"}, "ground_state": {"method": "r²SCAN", "program": "our DFT code", "energy_above_hull_meV_per_atom": 41, "magnetic_order": "none"}, "notes_on_the_results": {"notes": ["Within 1.5 eV of the Fermi level the density of states, per eV and atom and averaged over about 0.1 eV, is highest (0.50) at +1.45 eV. Within 1.5 eV of the Fermi level it is lowest (0.13) at +0.75 eV.", "The remaining notes are on the crystal's structure and ground state.", "The crystal lies 41 meV per atom above another structure of this formula, one built by analogy with a form of SrZn₂Ge₂, in space group I4/mmm."]}, "run_times": {"this_property": ["Our DFT code, r²SCAN single point with density of states, 2 runs (10 atoms, 256 k-points, 1,792-point k-mesh for the density of states): 21 to 24 s each on 16 vCPUs (Intel Xeon).", "Of these, the runs added for the analysis of the shells (methods run: r²SCAN) used 5.6 vCPU-minutes.", "Of these, the runs added for the analysis of the Fermi level (methods run: r²SCAN) used 6.4 vCPU-minutes.", "A calculation may also rest on runs that weren't added for it."]}}